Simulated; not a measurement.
{"step": "Ir(CH2CHCH2)3* → Ir(CH2CHCH2)2(CH2CHCH)* + H*", "face": "Ir(111)", "about": "Part of a network of reactions for the thermal atomic layer deposition of Ir on itself. The slab was cut from the crystal at rev-vdW-DF2's lattice (a = 3.859 Å), and is 11.1 Å thick, with its lowest 67% of atoms held. In rev-vdW-DF2's tests of this slab with Cl, CO and an adatom, a finer k-mesh than the energies' moved an energy of adsorption by up to 0.02 eV (1.0%), a wider cell (where the site was the same) by 0.05 eV (2.3%), and more held layers by 0.06 eV (2.9%), where the percentages are of those energies' mean size.", "method": "Plane-wave PAW DFT in our DFT code. rev-vdW-DF2 made the structures and vibrations, from starts that learned potentials proposed, and r²SCAN+rVV10, optB88-vdW and RPBE are single points on those structures. optB88-vdW is close kin to rev-vdW-DF2, so their agreement shows little, and RPBE has no dispersion, so it binds large fragments too weakly. A star marks what is adsorbed. Each fragment is alone in its cell on a clean face, where a film that grows is crowded and rough. Energies are electronic, with no zero-point energy unless they say so. The slab is Ir150, with its lowest 100 atoms held, in a cell of 1.61 nm² by 30 Å, with a dipole correction. Its k-mesh is 2×2 shifted for structures and 3×3 shifted for energies, which are extrapolated from a Gaussian smearing of 0.2 eV. Each energy had a search for lower electronic states. rev-vdW-DF2's also tested for a magnet, and the other methods have spin only where it found one. Wavenumbers are with the slab held still, so by the reduced mass the stretch of a bond to one of its atoms is too low, by up to about half where that atom is much the lighter. Reactants and products are each at their lowest found, and apart, from runs that aren't among those timed here. For a metal complex that any cycle doses, a whole silane, H2, O2, O3 and N2O, that is only among the forms in which it lands from the gas. Free molecules and solids were relaxed in rev-vdW-DF2 too, in cells and meshes of their own, and each method has one cutoff for them and the slab. Atoms count as bonded within 1.22 times the sum of their covalent radii plus 0.1 Å, and hollows of different stacking aren't told apart.", "search": "The learned potential PET-MAD began 18 scans and 40 guesses with the bonds half made, and refined the lowest, which it also tried at 24 other places. Another learned potential climbed from 32 copies of the lowest tops. A second search began from a low pose of Ir(CH2CHCH2)3* that DFT had relaxed. DFT tried 5 of the lowest paths, and a lower one may exist. Moves between sites and conformers are taken to be faster than the step. One calculator jumped between all these structures, which is the likely cause of any warning on its trajectory's energy.", "known_errors": ["Against 15 barriers of small molecules on Ru, Rh, Ir and NiAl, derived from measurements (three are those of functionals that match molecular beams, one of them RPBE), the mean absolute error was 0.41 eV (46% of the mean size) in rev-vdW-DF2, 0.50 (55%) in r²SCAN+rVV10, 0.35 (39%) in optB88-vdW and 0.16 (18%) in RPBE. On average rev-vdW-DF2 put the 7 from the gas 0.56 eV (77%) too low, the 5 splittings on the surface 0.29 eV (31%) too low and the 3 recombinations 0.28 eV (22%) too high. In rev-vdW-DF2, 29 differences between them of over 0.2 eV (0.87 on average) were 58% off, and 86% had the right sign. So rev-vdW-DF2 missed our pass mark (0.2 eV and 25%, with differences under 50% off and 85% right in sign). RPBE met it. Trends between faces are barely tested. No measured case had a halogen, a precursor or a large ligand, or was on Mo or a silicide.", "In all 26 whole reactions that were checked against tabulated enthalpies (of metal halides, carbonyls and RuO₄), all four methods put the way from the gaseous precursor to the film too far uphill, by a mean 1.6 to 1.9 eV a molecule (47% to 57% of the mean size). Their spread doesn't show this error, and how it's shared among the steps is unknown.", "A random 162 steps were searched again on PET-MAD alone, about three times as hard and from another seed. In rev-vdW-DF2 its top was over 0.1 eV lower (about 14% of a typical barrier) in 24, and that much higher in 11. Only 10 of the lower ones were converged saddles that lead to the products, and those were at most 0.5 eV lower.", "As a test of the program alone, VASP made r²SCAN+rVV10 single points on the same structures for 1099 steps of smaller fragments without spin. Its barriers differed from our DFT code's by a mean 0.004 eV (0.6% of their mean size), and by at most 0.03."], "outcome": "The top is a saddle that was converged on DFT's forces, with a negative curvature along its mode. DFT relaxations from its two sides gave the structures before and after it. Those could stop at 0.05 eV/Å, so either may be a shelf and no true minimum.", "top_above_the_reactants_eV": {"rev-vdW-DF2": 0.33, "r²SCAN+rVV10": 0.24, "optB88-vdW": 0.4, "RPBE": 0.85, "range": "0.61 eV, 134% of their mean size (0.16 eV without RPBE)"}, "top_above_the_free_molecule_eV": {"rev-vdW-DF2": -1.14, "r²SCAN+rVV10": -1.56, "optB88-vdW": -1.13, "RPBE": 0.9, "range": "2.46 eV, 208% of their mean size (0.43 eV without RPBE)", "signs": "differ, but only by RPBE's"}, "reaction_energy_eV": {"rev-vdW-DF2": -2.65, "r²SCAN+rVV10": -3.02, "optB88-vdW": -2.44, "RPBE": -1.4, "range": "1.62 eV, 68% of their mean size (0.58 eV without RPBE)", "signs": "agree"}, "rates": {"about": "By transition-state theory, at kT/h over the highest in free energy of the top and the two sides, with no tunnelling, diffusion or count of equivalent paths. Where two fragments meet, a constant is per site, and is to be multiplied by both coverages. The adsorbate's atoms vibrate harmonically on a rigid slab, with imaginary modes and those under 50 cm⁻¹ raised to that, which understates the entropy of what is loosely bound.", "°C": [200, 300, 400], "forward": {"rev-vdW-DF2_zero_point_change_to_the_top_eV": -0.07, "rev-vdW-DF2_prefactor_over_the_top_at_300_°C_per_s": "2.7e+12", "log10_rate_constant_per_s": {"rev-vdW-DF2": [9.6, 10.1, 10.5], "r²SCAN+rVV10": [10.6, 10.9, 11.2], "optB88-vdW": [8.8, 9.5, 10.0], "RPBE": [4.1, 5.6, 6.6], "range": [6.5, 5.3, 4.6], "range_without_RPBE": [1.8, 1.4, 1.2]}}, "backward": {"rev-vdW-DF2_zero_point_change_to_the_top_eV": 0.03, "rev-vdW-DF2_prefactor_over_the_top_at_300_°C_per_s": "8.6e+13", "log10_rate_constant_per_s": {"rev-vdW-DF2": [-18.1, -12.5, -8.5], "r²SCAN+rVV10": [-21.2, -15.0, -10.7], "optB88-vdW": [-16.7, -11.3, -7.6], "RPBE": [-10.4, -6.1, -3.1], "range": [10.8, 8.9, 7.6], "range_without_RPBE": [4.5, 3.7, 3.1]}}, "from_the_gas": {"about": "Of an ideal gas that is trapped at every collision, and then either leaves or takes this step, on 15 sites a nm².", "collisions_per_site_and_s_at_10_Pa": [4500.0, 4100.0, 3800.0], "log10_chance_per_collision": {"rev-vdW-DF2": [0.0, 0.0, 0.0], "r²SCAN+rVV10": [0.0, 0.0, 0.0], "optB88-vdW": [0.0, 0.0, 0.0], "RPBE": [-14.7, -13.0, -11.9], "range": [14.7, 13.0, 11.9], "range_without_RPBE": [0.0, 0.0, 0.0]}}}, "in_rev-vdW-DF2": {"apart": {"Ir(CH2CHCH2)3*": "C to 1 Ir (×2)", "Ir(CH2CHCH2)2(CH2CHCH)*": "Ir to 3 Ir; C to 1 Ir (×5)", "H*": "H to 1 Ir"}, "along_the_path": {"before": {"eV_against_the_top_on_the_structures_mesh": -0.03, "parting_C2–H3_Å": 1.21, "bonded": "C to 2 Ir; H to 1 Ir"}, "top": {"eV_against_the_top_on_the_structures_mesh": 0.0, "parting_C2–H3_Å": 1.4, "bonded": "C to 2 Ir; H to 1 Ir"}, "after": {"eV_against_the_top_on_the_structures_mesh": -0.55, "parting_C2–H3_Å": 2.75, "bonded": "C to 2 Ir; H to 2 Ir"}}, "at_the_top": {"bonds_to_the_slab_Å": {"C2–Ir(s)": [2.11, 2.21], "H3–Ir(s)": [1.68]}, "own_bonds_Å": {"C2–H3": 1.4, "Ir1–C5": 2.29, "C2–C5": 1.47, "Ir1–C7": 2.21, "C5–C7": 1.41, "Ir1–C10": 2.21, "Ir1–C13": 2.19, "C10–C13": 1.43, "Ir1–C15": 2.21, "C13–C15": 1.41, "Ir1–C18": 2.25, "Ir1–C21": 2.14, "C18–C21": 1.41, "Ir1–C23": 2.16, "C21–C23": 1.44}, "bader_charge_e": 0.26, "bader_charges_e": {"Ir1": 0.53, "C2": -0.2, "C5": -0.07, "C7": -0.09, "C10": -0.12, "C13": -0.08, "C15": -0.09, "C18": -0.11, "C21": -0.06, "C23": -0.07}, "work_function_eV": {"clean": 5.75, "with_it": 4.28}, "d_band_centre_of_the_bonded_atoms_when_clean_eV": -2.13, "largest_move_of_a_slab_atom_Å": 0.2, "wavenumbers_cm-1": "384i 29 36 64 69 102 137 168 180 216 238 259 298 318 337 346 366 384 397 406 411 449 547 571 599 650 755 775 802 810 821 893 896 902 928 929 932 938 954 964 969 982 1006 1015 1039 1109 1155 1163 1197 1204 1212 1221 1347 1366 1372 1438 1444 1463 1468 1477 1881 2891 2895 2945 2951 2998 3020 3026 3031 3066 3071 3084 3102 3106 3114", "structure_Å": "Ir1 0.00 0.00 3.22; C2 1.98 -1.90 1.81; H3 2.50 -3.20 1.79; H4 2.87 -1.40 2.23; C5 0.94 -2.05 2.84; H6 0.11 -2.73 2.60; C7 1.15 -1.63 4.17; H8 2.15 -1.31 4.46; H9 0.55 -2.06 4.97; C10 -1.88 1.15 3.17; H11 -2.12 1.77 2.30; H12 -1.96 1.68 4.13; C13 -2.18 -0.24 3.12; H14 -2.60 -0.70 2.22; C15 -1.69 -1.05 4.17; H16 -1.69 -0.69 5.20; H17 -1.75 -2.14 4.05; C18 1.96 1.10 3.19; H19 2.35 1.51 2.25; H20 2.69 0.51 3.75; C21 0.95 1.81 3.86; H22 0.52 2.73 3.45; C23 0.40 1.13 5.01; H24 1.07 0.57 5.66; H25 -0.46 1.57 5.52; Ir(s) 2.45 -3.24 0.11; Ir(s) 1.09 -0.85 0.20"}}, "notes": ["Ir(CH2CHCH2)3* is taken as it lands from the gas, with no full bond from its Ir to the slab. A form with one may be much lower, and may be the one in which it lands on another face.", "Whatever has over nine atoms other than H is in a wider cell than the rest. Each energy is taken against its own cell's clean slab."], "run_times": ["a search for a fragment's poses with the learned potential PET-MAD (175 atoms): 2,022 s on 16 vCPUs (AMD EPYC).", "a search for a step's saddles with the learned potential PET-MAD, 2 runs (175 atoms): 2,453 to 3,480 s each on 16 vCPUs (AMD EPYC, Intel Xeon).", "rev-vdW-DF2 search for a saddle and its ends in our DFT code, with the learned potential PET-MAD choosing the steps, 3 runs (175 atoms): 1,797 to 8,675 s each on 16 vCPUs (AMD EPYC, Intel Xeon).", "rev-vdW-DF2 relaxation of a slab in our DFT code (150 atoms): 177 s on 16 vCPUs (AMD EPYC).", "a run of our DFT code that needed more memory, 2 runs (150 to 175 atoms): 260 to 569 s each on 16 vCPUs (AMD EPYC, Intel Xeon).", "rev-vdW-DF2 single point on a slab in our DFT code, with a search for lower electronic states, 2 runs (150 to 175 atoms): 962 to 1,077 s each on 32 vCPUs (AMD EPYC, Intel Xeon).", "r²SCAN+rVV10 single point on a slab in our DFT code, with a search for lower electronic states, 2 runs (150 to 175 atoms): 475 to 2,709 s each on 16 vCPUs (AMD EPYC, Intel Xeon).", "optB88-vdW single point on a slab in our DFT code, with a search for lower electronic states, 2 runs (150 to 175 atoms): 189 to 1,065 s each on 16 vCPUs (AMD EPYC, Intel Xeon).", "RPBE single point on a slab in our DFT code, with a search for lower electronic states, 2 runs (150 to 175 atoms): 123 to 253 s each on 16 vCPUs (AMD EPYC, Intel Xeon).", "rev-vdW-DF2 single point on a slab in our DFT code, with a search for lower electronic states (150 atoms): 111 s on 16 vCPUs (AMD EPYC).", "searches for saddles and their ends with a learned potential, and not DFT (175 atoms): 45 s on one shared H100.", "rev-vdW-DF2 force constants of an adsorbate by finite differences in our DFT code, 5 runs (175 atoms): 2,154 to 3,650 s each on 16 vCPUs (Intel Xeon)."]}